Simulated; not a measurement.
{"material": "amorphous Y₀.₉Ti₀.₁O₁.₅₅ on 4H-SiC", "family": "amorphous insulators on GaN and silicon carbide", "design": {"channel": "4H-SiC", "host": "Y", "guest": "Ti", "share": 0.1, "nitrogen": 0}, "what": "one periodic stack of partly crystallised Y₀.₉Ti₀.₁O₁.₅₅ and 4H-SiC(0001), with two interfaces", "formula": "Ti4Y32C120H24O68Si120", "method": "Quenched from the melt with the learned potential PET-MAD, and partly relaxed in r²SCAN with the channel's inner planes held. The barriers use this stack's line-up, HSE06 edges for the channel, and dielectric-dependent PBE0 edges for the vibrating glass. The channel is two mirrored halves, whose backs are capped with hydrogen and face each other across a gap.", "check_against_measurements": {"summary": "Barriers for holes were compared with 18 photoemission values from three groups, mostly of simple oxides on GaN. A change of insulator within one group's values was 0.63 eV off, against 1.03 eV for predicting no change, but among the metal oxides alone it was hardly better than predicting no change. Barriers for electrons failed the same check (1.6 eV off, no better than no change), and oxynitrides, the interface's own dipole and the other properties are unchecked.", "properties": {"barrier for holes": {"bar": "missed, with an error in a change of 0.63 eV, where 0.5 was allowed and predicting no change gives 1.03", "least_change_taken_as_resolved": "0.65 eV"}}, "failed": {"barrier for electrons": "an error in a change of 1.63 eV, against a bar of 0.50 and 1.60 for predicting no change"}}, "known_limit": "Against 12 measured cases on GaN and SiC, ten of this method's conduction edges were within about 0.8 eV, as often high as low. MgO's was about 3 eV too low, and that of an oxide of Al and Ti 1.5 eV too high. So a change in the barrier for electrons between insulators was no better than predicting none.", "caveats": ["By our own rule, a cell is partly crystallised if its cations' strongest Bragg peak is over half a perfect crystal's. Glassy ones have 0.15 to 0.4 of it, and some lie between.", "The hybrid's gaps of these glasses can miss those of real films by about 2 eV either way. Silica's is 9.9 eV against a measured 8.9 (Afanas'ev and Stesmans, 2000), and MgO's barriers on GaN are 2.3 eV for holes and 0.1 for electrons, against a measured 1.2 and 2.8 (Supardan and colleagues, 2019)."], "caution": "Some of these results are doubtful; see the notes after them.", "quench_ps": 13.8, "partly_crystallised": true, "strongest_bragg_peak_of_the_cations": 0.693, "barriers_ev": {"electrons": -0.213, "holes": 2.819}, "r2scan_gap_at_one_k_point_ev": 1.747, "largest_force_left_ev_angstrom": 0.467, "structure_from_learned_potential": {"lattice_angstrom": [[9.228, 5.328, 0.0], [-9.228, 5.328, 0.0], [0.0, 0.0, 44.79]], "sites_fractional": [["Si", 0.0034, 0.4966, 0.6115], ["Si", 0.1739, 0.8394, 0.6134], ["Si", 0.0021, 0.0013, 0.6137], ["Si", 0.1668, 0.3286, 0.6126], ["Si", 0.336, 0.6687, 0.6123], ["Si", 0.3445, 0.1712, 0.6121], ["Si", 0.4983, 0.4999, 0.613], ["Si", 0.6662, 0.8277, 0.612], ["Si", 0.5062, 0.0032, 0.6121], ["Si", 0.6733, 0.3447, 0.6118], ["Si", 0.8409, 0.6686, 0.6123], ["Si", 0.8331, 0.1708, 0.6132], ["C", 0.1697, 0.6699, 0.5986], ["C", 0.3388, 0.0023, 0.5983], ["C", 0.1714, 0.1646, 0.5988], ["C", 0.333, 0.5, 0.5984], ["C", 0.5031, 0.8346, 0.5981], ["C", 0.5037, 0.3381, 0.5977], ["C", 0.6693, 0.6638, 0.5985], ["C", 0.8341, 0.0005, 0.5994], ["C", 0.6688, 0.1725, 0.5983], ["C", 0.8402, 0.5039, 0.5972], ["C", 0.0053, 0.8372, 0.5989], ["C", 0.002, 0.3305, 0.5978], ["Si", 0.1671, 0.6675, 0.5561], ["Si", 0.334, 0.0002, 0.5559], ["Si", 0.1673, 0.166, 0.5562], ["Si", 0.333, 0.4999, 0.5561], ["Si", 0.5004, 0.8336, 0.5558], ["Si", 0.5004, 0.3343, 0.5557], ["Si", 0.667, 0.6658, 0.556], ["Si", 0.8336, 0.0002, 0.5565], ["Si", 0.6671, 0.1678, 0.556], ["Si", 0.8344, 0.5006, 0.5555], ["Si", 0.001, 0.8341, 0.5562], ["Si", 0.0001, 0.3325, 0.5558], ["C", 0.1667, 0.5, 0.5417], ["C", 0.3333, 0.8333, 0.5417], ["C", 0.1667, 1.0, 0.5417], ["C", 0.3333, 0.3333, 0.5417], ["C", 0.5, 0.6667, 0.5417], ["C", 0.5, 0.1667, 0.5417], ["C", 0.6667, 0.5, 0.5417], ["C", 0.8333, 0.8333, 0.5417], ["C", 0.6667, 1.0, 0.5417], ["C", 0.8333, 0.3333, 0.5417], ["C", 0.0, 0.6667, 0.5417], ["C", 0.0, 0.1667, 0.5417], ["Si", 0.1667, 0.5, 0.4994], ["Si", 0.3333, 0.8333, 0.4994], ["Si", 0.1667, 1.0, 0.4994], ["Si", 0.3333, 0.3333, 0.4994], ["Si", 0.5, 0.6667, 0.4994], ["Si", 0.5, 0.1667, 0.4994], ["Si", 0.6667, 0.5, 0.4994], ["Si", 0.8333, 0.8333, 0.4994], ["Si", 0.6667, 1.0, 0.4994], ["Si", 0.8333, 0.3333, 0.4994], ["Si", 0.0, 0.6667, 0.4994], ["Si", 0.0, 0.1667, 0.4994], ["C", 0.1667, 0.6667, 0.4853], ["C", 0.3333, 0.0, 0.4853], ["C", 0.1667, 0.1667, 0.4853], ["C", 0.3333, 0.5, 0.4853], ["C", 0.5, 0.8333, 0.4853], ["C", 0.5, 0.3333, 0.4853], ["C", 0.6667, 0.6667, 0.4853], ["C", 0.8333, 0.0, 0.4853], ["C", 0.6667, 0.1667, 0.4853], ["C", 0.8333, 0.5, 0.4853], ["C", 0.0, 0.8333, 0.4853], ["C", 0.0, 0.3333, 0.4853], ["Si", 0.1667, 0.6667, 0.4432], ["Si", 0.3333, 0.0, 0.4432], ["Si", 0.1667, 0.1667, 0.4432], ["Si", 0.3333, 0.5, 0.4432], ["Si", 0.5, 0.8333, 0.4432], ["Si", 0.5, 0.3333, 0.4432], ["Si", 0.6667, 0.6667, 0.4432], ["Si", 0.8333, 0.0, 0.4432], ["Si", 0.6667, 0.1667, 0.4432], ["Si", 0.8333, 0.5, 0.4432], ["Si", 0.0, 0.8333, 0.4432], ["Si", 0.0, 0.3333, 0.4432], ["C", 1.0, 0.5, 0.4293], ["C", 0.1667, 0.8333, 0.4293], ["C", 0.0, 0.0, 0.4293], ["C", 0.1667, 0.3333, 0.4293], ["C", 0.3333, 0.6667, 0.4293], ["C", 0.3333, 0.1667, 0.4293], ["C", 0.5, 0.5, 0.4293], ["C", 0.6667, 0.8333, 0.4293], ["C", 0.5, 1.0, 0.4293], ["C", 0.6667, 0.3333, 0.4293], ["C", 0.8333, 0.6667, 0.4293], ["C", 0.8333, 0.1667, 0.4293], ["Si", 1.0, 0.5, 0.387], ["Si", 0.1667, 0.8333, 0.387], ["Si", 0.0, 0.0, 0.387], ["Si", 0.1667, 0.3333, 0.387], ["Si", 0.3333, 0.6667, 0.387], ["Si", 0.3333, 0.1667, 0.387], ["Si", 0.5, 0.5, 0.387], ["Si", 0.6667, 0.8333, 0.387], ["Si", 0.5, 1.0, 0.387], ["Si", 0.6667, 0.3333, 0.387], ["Si", 0.8333, 0.6667, 0.387], ["Si", 0.8333, 0.1667, 0.387], ["C", 0.1667, 0.6667, 0.3729], ["C", 0.3333, 0.0, 0.3729], ["C", 0.1667, 0.1667, 0.3729], ["C", 0.3333, 0.5, 0.3729], ["C", 0.5, 0.8333, 0.3729], ["C", 0.5, 0.3333, 0.3729], ["C", 0.6667, 0.6667, 0.3729], ["C", 0.8333, 0.0, 0.3729], ["C", 0.6667, 0.1667, 0.3729], ["C", 0.8333, 0.5, 0.3729], ["C", 0.0, 0.8333, 0.3729], ["C", 0.0, 0.3333, 0.3729], ["H", 0.1667, 0.6667, 0.349], ["H", 0.3333, 0.0, 0.349], ["H", 0.1667, 0.1667, 0.349], ["H", 0.3333, 0.5, 0.349], ["H", 0.5, 0.8333, 0.349], ["H", 0.5, 0.3333, 0.349], ["H", 0.6667, 0.6667, 0.349], ["H", 0.8333, 0.0, 0.349], ["H", 0.6667, 0.1667, 0.349], ["H", 0.8333, 0.5, 0.349], ["H", 0.0, 0.8333, 0.349], ["H", 0.0, 0.3333, 0.349], ["Si", 0.9985, 0.4966, 0.0001], ["Si", 0.1705, 0.8387, 0.9982], ["Si", 0.0043, 0.0028, 0.0004], ["Si", 0.163, 0.332, 1.0], ["Si", 0.3326, 0.6653, 0.9987], ["Si", 0.3382, 0.1694, 0.9994], ["Si", 0.4994, 0.4983, 0.9998], ["Si", 0.666, 0.831, 0.9991], ["Si", 0.5045, 0.0054, 0.9987], ["Si", 0.6732, 0.3388, 0.0018], ["Si", 0.8405, 0.6666, 0.9993], ["Si", 0.8354, 0.1699, 0.9994], ["C", 0.1668, 0.6681, 0.0124], ["C", 0.3363, 0.0019, 0.0133], ["C", 0.1704, 0.1687, 0.0139], ["C", 0.3328, 0.4997, 0.0136], ["C", 0.5005, 0.8341, 0.0128], ["C", 0.5018, 0.3344, 0.0143], ["C", 0.6696, 0.6661, 0.0129], ["C", 0.8336, 0.0003, 0.0129], ["C", 0.6695, 0.1681, 0.0141], ["C", 0.8386, 0.5036, 0.0153], ["C", 0.0037, 0.8356, 0.0136], ["C", 0.9991, 0.3328, 0.0147], ["Si", 0.1666, 0.6672, 0.0554], ["Si", 0.3337, 0.0001, 0.0557], ["Si", 0.1677, 0.1671, 0.0561], ["Si", 0.3332, 0.5, 0.0559], ["Si", 0.5, 0.8335, 0.0555], ["Si", 0.4998, 0.3334, 0.0563], ["Si", 0.6673, 0.6665, 0.0557], ["Si", 0.8331, 0.0, 0.0557], ["Si", 0.6671, 0.1665, 0.0561], ["Si", 0.8346, 0.501, 0.0567], ["Si", 0.0008, 0.8335, 0.0559], ["Si", 0.9995, 0.3332, 0.0564], ["C", 0.1667, 0.5, 0.0701], ["C", 0.3333, 0.8333, 0.0701], ["C", 0.1667, 1.0, 0.0701], ["C", 0.3333, 0.3333, 0.0701], ["C", 0.5, 0.6667, 0.0701], ["C", 0.5, 0.1667, 0.0701], ["C", 0.6667, 0.5, 0.0701], ["C", 0.8333, 0.8333, 0.0701], ["C", 0.6667, 1.0, 0.0701], ["C", 0.8333, 0.3333, 0.0701], ["C", 0.0, 0.6667, 0.0701], ["C", 0.0, 0.1667, 0.0701], ["Si", 0.1667, 0.5, 0.1124], ["Si", 0.3333, 0.8333, 0.1124], ["Si", 0.1667, 1.0, 0.1124], ["Si", 0.3333, 0.3333, 0.1124], ["Si", 0.5, 0.6667, 0.1124], ["Si", 0.5, 0.1667, 0.1124], ["Si", 0.6667, 0.5, 0.1124], ["Si", 0.8333, 0.8333, 0.1124], ["Si", 0.6667, 1.0, 0.1124], ["Si", 0.8333, 0.3333, 0.1124], ["Si", 0.0, 0.6667, 0.1124], ["Si", 0.0, 0.1667, 0.1124], ["C", 0.1667, 0.6667, 0.1265], ["C", 0.3333, 0.0, 0.1265], ["C", 0.1667, 0.1667, 0.1265], ["C", 0.3333, 0.5, 0.1265], ["C", 0.5, 0.8333, 0.1265], ["C", 0.5, 0.3333, 0.1265], ["C", 0.6667, 0.6667, 0.1265], ["C", 0.8333, 0.0, 0.1265], ["C", 0.6667, 0.1667, 0.1265], ["C", 0.8333, 0.5, 0.1265], ["C", 0.0, 0.8333, 0.1265], ["C", 0.0, 0.3333, 0.1265], ["Si", 0.1667, 0.6667, 0.1687], ["Si", 0.3333, 0.0, 0.1687], ["Si", 0.1667, 0.1667, 0.1687], ["Si", 0.3333, 0.5, 0.1687], ["Si", 0.5, 0.8333, 0.1687], ["Si", 0.5, 0.3333, 0.1687], ["Si", 0.6667, 0.6667, 0.1687], ["Si", 0.8333, 0.0, 0.1687], ["Si", 0.6667, 0.1667, 0.1687], ["Si", 0.8333, 0.5, 0.1687], ["Si", 0.0, 0.8333, 0.1687], ["Si", 0.0, 0.3333, 0.1687], ["C", 1.0, 0.5, 0.1826], ["C", 0.1667, 0.8333, 0.1826], ["C", 0.0, 0.0, 0.1826], ["C", 0.1667, 0.3333, 0.1826], ["C", 0.3333, 0.6667, 0.1826], ["C", 0.3333, 0.1667, 0.1826], ["C", 0.5, 0.5, 0.1826], ["C", 0.6667, 0.8333, 0.1826], ["C", 0.5, 1.0, 0.1826], ["C", 0.6667, 0.3333, 0.1826], ["C", 0.8333, 0.6667, 0.1826], ["C", 0.8333, 0.1667, 0.1826], ["Si", 1.0, 0.5, 0.2249], ["Si", 0.1667, 0.8333, 0.2249], ["Si", 0.0, 0.0, 0.2249], ["Si", 0.1667, 0.3333, 0.2249], ["Si", 0.3333, 0.6667, 0.2249], ["Si", 0.3333, 0.1667, 0.2249], ["Si", 0.5, 0.5, 0.2249], ["Si", 0.6667, 0.8333, 0.2249], ["Si", 0.5, 1.0, 0.2249], ["Si", 0.6667, 0.3333, 0.2249], ["Si", 0.8333, 0.6667, 0.2249], ["Si", 0.8333, 0.1667, 0.2249], ["C", 0.1667, 0.6667, 0.2389], ["C", 0.3333, 0.0, 0.2389], ["C", 0.1667, 0.1667, 0.2389], ["C", 0.3333, 0.5, 0.2389], ["C", 0.5, 0.8333, 0.2389], ["C", 0.5, 0.3333, 0.2389], ["C", 0.6667, 0.6667, 0.2389], ["C", 0.8333, 0.0, 0.2389], ["C", 0.6667, 0.1667, 0.2389], ["C", 0.8333, 0.5, 0.2389], ["C", 0.0, 0.8333, 0.2389], ["C", 0.0, 0.3333, 0.2389], ["H", 0.1667, 0.6667, 0.2628], ["H", 0.3333, 0.0, 0.2628], ["H", 0.1667, 0.1667, 0.2628], ["H", 0.3333, 0.5, 0.2628], ["H", 0.5, 0.8333, 0.2628], ["H", 0.5, 0.3333, 0.2628], ["H", 0.6667, 0.6667, 0.2628], ["H", 0.8333, 0.0, 0.2628], ["H", 0.6667, 0.1667, 0.2628], ["H", 0.8333, 0.5, 0.2628], ["H", 0.0, 0.8333, 0.2628], ["H", 0.0, 0.3333, 0.2628], ["Y", 0.4484, 0.8268, 0.8054], ["O", 0.8538, 0.6699, 0.649], ["O", 0.9316, 0.4075, 0.7589], ["O", 0.1829, 0.8498, 0.6508], ["O", 0.7571, 0.6689, 0.7564], ["Y", 0.6737, 0.5917, 0.6807], ["O", 0.4861, 0.6484, 0.9084], ["O", 0.9891, 0.4827, 0.9632], ["O", 0.6827, 0.859, 0.8021], ["O", 0.5122, 0.1, 0.8953], ["Y", 0.3432, 0.957, 0.8657], ["O", 0.1096, 0.4843, 0.9122], ["O", 0.2058, 0.6298, 0.7028], ["O", 0.2168, 0.4048, 0.7629], ["Y", 0.2934, 0.9629, 0.7509], ["O", 0.3736, 0.6498, 0.8421], ["O", 0.8943, 0.9521, 0.7593], ["O", 0.5924, 0.3981, 0.7808], ["O", 0.7476, 0.2876, 0.8406], ["O", 0.7111, 0.6484, 0.8534], ["O", 0.7967, 0.8203, 0.706], ["O", 0.1015, 0.9708, 0.7242], ["Y", 0.172, 0.0447, 0.9303], ["O", 0.3298, 0.6611, 0.962], ["O", 0.6606, 0.9303, 0.9025], ["O", 0.844, 0.1765, 0.9621], ["Y", 0.1561, 0.5942, 0.8666], ["Y", 0.719, 0.1258, 0.8757], ["Y", 0.1233, 0.2026, 0.867], ["Y", 0.0438, 0.6611, 0.9323], ["O", 0.4838, 0.5941, 0.7834], ["Y", 0.3063, 0.4586, 0.9322], ["O", 0.5106, 0.0168, 0.9621], ["Y", 0.4341, 0.4149, 0.7442], ["O", 0.8994, 0.6399, 0.7126], ["O", 0.3806, 0.9947, 0.8012], ["Ti", 0.8808, 0.974, 0.8059], ["O", 0.6582, 0.8088, 0.6486], ["Ti", 0.9171, 0.8133, 0.7335], ["O", 0.3104, 0.2879, 0.8328], ["Ti", 0.9439, 0.3273, 0.9303], ["O", 0.3395, 0.6722, 0.649], ["O", 0.1675, 0.3137, 0.6488], ["Y", 0.8396, 0.9936, 0.9337], ["O", 0.3463, 0.1701, 0.9624], ["Y", 0.5826, 0.7595, 0.867], ["O", 0.8542, 0.663, 0.9628], ["Y", 0.2958, 0.4828, 0.6785], ["Y", 0.4326, 0.2173, 0.806], ["O", 0.3018, 0.1754, 0.7664], ["O", 0.906, 0.0057, 0.8482], ["O", 0.6764, 0.3702, 0.6479], ["O", 0.96, 0.6215, 0.8843], ["Y", 0.749, 0.4609, 0.87], ["Y", 0.9613, 0.8258, 0.8644], ["Y", 0.6124, 0.7932, 0.742], ["Y", 0.1942, 0.0874, 0.6802], ["O", 0.1433, 0.7797, 0.8405], ["O", 0.0895, 0.7604, 0.7635], ["Ti", 0.0485, 0.7113, 0.804], ["Y", 0.0993, 0.1677, 0.7519], ["O", 0.1469, 0.5931, 0.8019], ["O", 0.2407, 0.2557, 0.9087], ["O", 0.0895, 0.3801, 0.8448], ["O", 0.3698, 0.1771, 0.6491], ["O", 0.4929, 0.5974, 0.7126], ["O", 0.5421, 0.942, 0.8483], ["O", 0.3972, 0.8055, 0.7558], ["Y", 0.7936, 0.9883, 0.6742], ["O", 0.0001, 0.0039, 0.6511], ["O", 0.4877, 0.4996, 0.65], ["O", 0.5106, 0.0064, 0.649], ["O", 0.6889, 0.3533, 0.9665], ["O", 0.8963, 0.8406, 0.9113], ["O", 0.1711, 0.8492, 0.9609], ["Y", 0.1668, 0.5798, 0.7508], ["O", 0.8194, 0.1693, 0.6495], ["Y", 0.5485, 0.2461, 0.9326], ["O", 0.615, 0.4442, 0.9067], ["Y", 0.2823, 0.4586, 0.8113], ["O", 0.9415, 0.1862, 0.904], ["O", 0.6621, 0.825, 0.9619], ["Y", 0.559, 0.2007, 0.6777], ["O", 0.9443, 0.8326, 0.8103], ["O", 0.0121, 0.0105, 0.9639], ["O", 0.6015, 0.3833, 0.7124], ["Y", 0.6936, 0.6295, 0.8029], ["Y", 0.0354, 0.6517, 0.6749], ["O", 0.1449, 0.3278, 0.9641], ["Y", 0.7759, 0.4709, 0.7469], ["O", 0.7981, 0.3257, 0.909], ["Y", 0.9281, 0.356, 0.8076], ["O", 0.0024, 0.4851, 0.6474], ["O", 0.873, 0.5523, 0.8096], ["O", 0.3709, 0.0229, 0.7043], ["O", 0.9759, 0.1699, 0.7962], ["O", 0.2724, 0.7867, 0.8996], ["Y", 0.4044, 0.8445, 0.6845], ["O", 0.1708, 0.0102, 0.8788], ["Y", 0.4607, 0.8401, 0.9308], ["Y", 0.6771, 0.6362, 0.9327], ["O", 0.6168, 0.9408, 0.7068], ["O", 0.2405, 0.2788, 0.7099], ["O", 0.4942, 0.4952, 0.9631]]}, "structure_after_r2scan": {"lattice_angstrom": [[9.228, 5.328, 0.0], [-9.228, 5.328, 0.0], [0.0, 0.0, 44.79]], "sites_fractional": [["Si", 0.0049, 0.4966, 0.6115], ["Si", 0.1694, 0.8345, 0.6128], ["Si", 0.9951, 0.9977, 0.6134], ["Si", 0.1651, 0.3268, 0.6122], ["Si", 0.335, 0.67, 0.6118], ["Si", 0.3378, 0.1679, 0.6116], ["Si", 0.4952, 0.4975, 0.613], ["Si", 0.6641, 0.8262, 0.6114], ["Si", 0.506, 0.0049, 0.6122], ["Si", 0.6719, 0.3388, 0.6117], ["Si", 0.8338, 0.6646, 0.6117], ["Si", 0.8349, 0.1713, 0.6121], ["C", 0.1685, 0.6684, 0.5979], ["C", 0.3362, 0.0003, 0.5986], ["C", 0.1666, 0.1619, 0.5986], ["C", 0.331, 0.4992, 0.5987], ["C", 0.5021, 0.8353, 0.5981], ["C", 0.5014, 0.3351, 0.5982], ["C", 0.6652, 0.6617, 0.598], ["C", 0.8308, 0.9986, 0.5987], ["C", 0.6687, 0.1702, 0.5977], ["C", 0.8388, 0.5015, 0.5977], ["C", 0.0008, 0.8338, 0.5991], ["C", 0.0028, 0.3313, 0.5973], ["Si", 0.1668, 0.667, 0.5558], ["Si", 0.3337, 0.9998, 0.556], ["Si", 0.1663, 0.1654, 0.556], ["Si", 0.3326, 0.4997, 0.5561], ["Si", 0.5004, 0.834, 0.5558], ["Si", 0.5002, 0.3339, 0.5559], ["Si", 0.6661, 0.6652, 0.5558], ["Si", 0.8328, 0.9997, 0.5561], ["Si", 0.6669, 0.1672, 0.5557], ["Si", 0.8344, 0.5002, 0.5557], ["Si", 0.0004, 0.8336, 0.5562], ["Si", 0.0005, 0.3329, 0.5556], ["C", 0.1667, 0.5, 0.5417], ["C", 0.3333, 0.8333, 0.5417], ["C", 0.1667, 1.0, 0.5417], ["C", 0.3333, 0.3333, 0.5417], ["C", 0.5, 0.6667, 0.5417], ["C", 0.5, 0.1667, 0.5417], ["C", 0.6667, 0.5, 0.5417], ["C", 0.8333, 0.8333, 0.5417], ["C", 0.6667, 1.0, 0.5417], ["C", 0.8333, 0.3333, 0.5417], ["C", 0.0, 0.6667, 0.5417], ["C", 0.0, 0.1667, 0.5417], ["Si", 0.1667, 0.5, 0.4994], ["Si", 0.3333, 0.8333, 0.4994], ["Si", 0.1667, 1.0, 0.4994], ["Si", 0.3333, 0.3333, 0.4994], ["Si", 0.5, 0.6667, 0.4994], ["Si", 0.5, 0.1667, 0.4994], ["Si", 0.6667, 0.5, 0.4994], ["Si", 0.8333, 0.8333, 0.4994], ["Si", 0.6667, 1.0, 0.4994], ["Si", 0.8333, 0.3333, 0.4994], ["Si", 0.0, 0.6667, 0.4994], ["Si", 0.0, 0.1667, 0.4994], ["C", 0.1667, 0.6667, 0.4853], ["C", 0.3333, 0.0, 0.4853], ["C", 0.1667, 0.1667, 0.4853], ["C", 0.3333, 0.5, 0.4853], ["C", 0.5, 0.8333, 0.4853], ["C", 0.5, 0.3333, 0.4853], ["C", 0.6667, 0.6667, 0.4853], ["C", 0.8333, 0.0, 0.4853], ["C", 0.6667, 0.1667, 0.4853], ["C", 0.8333, 0.5, 0.4853], ["C", 0.0, 0.8333, 0.4853], ["C", 0.0, 0.3333, 0.4853], ["Si", 0.1667, 0.6667, 0.4432], ["Si", 0.3333, 0.0, 0.4432], ["Si", 0.1667, 0.1667, 0.4432], ["Si", 0.3333, 0.5, 0.4432], ["Si", 0.5, 0.8333, 0.4432], ["Si", 0.5, 0.3333, 0.4432], ["Si", 0.6667, 0.6667, 0.4432], ["Si", 0.8333, 0.0, 0.4432], ["Si", 0.6667, 0.1667, 0.4432], ["Si", 0.8333, 0.5, 0.4432], ["Si", 0.0, 0.8333, 0.4432], ["Si", 0.0, 0.3333, 0.4432], ["C", 1.0, 0.5, 0.4293], ["C", 0.1667, 0.8333, 0.4293], ["C", 0.0, 0.0, 0.4293], ["C", 0.1667, 0.3333, 0.4293], ["C", 0.3333, 0.6667, 0.4293], ["C", 0.3333, 0.1667, 0.4293], ["C", 0.5, 0.5, 0.4293], ["C", 0.6667, 0.8333, 0.4293], ["C", 0.5, 1.0, 0.4293], ["C", 0.6667, 0.3333, 0.4293], ["C", 0.8333, 0.6667, 0.4293], ["C", 0.8333, 0.1667, 0.4293], ["Si", 1.0, 0.5, 0.387], ["Si", 0.1667, 0.8333, 0.387], ["Si", 0.0, 0.0, 0.387], ["Si", 0.1667, 0.3333, 0.387], ["Si", 0.3333, 0.6667, 0.387], ["Si", 0.3333, 0.1667, 0.387], ["Si", 0.5, 0.5, 0.387], ["Si", 0.6667, 0.8333, 0.387], ["Si", 0.5, 1.0, 0.387], ["Si", 0.6667, 0.3333, 0.387], ["Si", 0.8333, 0.6667, 0.387], ["Si", 0.8333, 0.1667, 0.387], ["C", 0.1667, 0.6667, 0.3729], ["C", 0.3333, 0.0, 0.3729], ["C", 0.1667, 0.1667, 0.3729], ["C", 0.3333, 0.5, 0.3729], ["C", 0.5, 0.8333, 0.3729], ["C", 0.5, 0.3333, 0.3729], ["C", 0.6667, 0.6667, 0.3729], ["C", 0.8333, 0.0, 0.3729], ["C", 0.6667, 0.1667, 0.3729], ["C", 0.8333, 0.5, 0.3729], ["C", 0.0, 0.8333, 0.3729], ["C", 0.0, 0.3333, 0.3729], ["H", 0.1667, 0.6667, 0.349], ["H", 0.3333, 0.0, 0.349], ["H", 0.1667, 0.1667, 0.349], ["H", 0.3333, 0.5, 0.349], ["H", 0.5, 0.8333, 0.349], ["H", 0.5, 0.3333, 0.349], ["H", 0.6667, 0.6667, 0.349], ["H", 0.8333, 0.0, 0.349], ["H", 0.6667, 0.1667, 0.349], ["H", 0.8333, 0.5, 0.349], ["H", 0.0, 0.8333, 0.349], ["H", 0.0, 0.3333, 0.349], ["Si", 0.9967, 0.4958, 0.0003], ["Si", 0.1688, 0.8349, 0.999], ["Si", 0.9949, 0.9967, 0.9994], ["Si", 0.1624, 0.3275, 0.9998], ["Si", 0.327, 0.6629, 0.0004], ["Si", 0.3355, 0.1668, 0.9992], ["Si", 0.4928, 0.4966, 0.9999], ["Si", 0.66, 0.8299, 0.9998], ["Si", 0.5021, 0.0064, 0.9994], ["Si", 0.6697, 0.3389, 0.0013], ["Si", 0.8375, 0.6663, 0.9991], ["Si", 0.8323, 0.1699, 0.9999], ["C", 0.1629, 0.6654, 0.0136], ["C", 0.334, 0.001, 0.0135], ["C", 0.1654, 0.1629, 0.0131], ["C", 0.3283, 0.4971, 0.0142], ["C", 0.496, 0.8335, 0.0132], ["C", 0.4982, 0.3334, 0.014], ["C", 0.6659, 0.6647, 0.0125], ["C", 0.8291, 0.9992, 0.013], ["C", 0.6675, 0.1693, 0.0142], ["C", 0.8359, 0.5027, 0.0149], ["C", 0.0007, 0.8341, 0.0133], ["C", 0.9994, 0.3319, 0.0142], ["Si", 0.1655, 0.6664, 0.056], ["Si", 0.3333, 0.0002, 0.0559], ["Si", 0.1667, 0.1656, 0.0558], ["Si", 0.3321, 0.4991, 0.0562], ["Si", 0.4991, 0.8336, 0.0559], ["Si", 0.4993, 0.3331, 0.0561], ["Si", 0.6668, 0.666, 0.0556], ["Si", 0.8324, 0.9998, 0.0558], ["Si", 0.6668, 0.1669, 0.0562], ["Si", 0.8342, 0.5009, 0.0565], ["Si", 0.0003, 0.8334, 0.0558], ["Si", 0.9999, 0.3331, 0.0563], ["C", 0.1667, 0.5, 0.0701], ["C", 0.3333, 0.8333, 0.0701], ["C", 0.1667, 1.0, 0.0701], ["C", 0.3333, 0.3333, 0.0701], ["C", 0.5, 0.6667, 0.0701], ["C", 0.5, 0.1667, 0.0701], ["C", 0.6667, 0.5, 0.0701], ["C", 0.8333, 0.8333, 0.0701], ["C", 0.6667, 1.0, 0.0701], ["C", 0.8333, 0.3333, 0.0701], ["C", 0.0, 0.6667, 0.0701], ["C", 0.0, 0.1667, 0.0701], ["Si", 0.1667, 0.5, 0.1124], ["Si", 0.3333, 0.8333, 0.1124], ["Si", 0.1667, 1.0, 0.1124], ["Si", 0.3333, 0.3333, 0.1124], ["Si", 0.5, 0.6667, 0.1124], ["Si", 0.5, 0.1667, 0.1124], ["Si", 0.6667, 0.5, 0.1124], ["Si", 0.8333, 0.8333, 0.1124], ["Si", 0.6667, 1.0, 0.1124], ["Si", 0.8333, 0.3333, 0.1124], ["Si", 0.0, 0.6667, 0.1124], ["Si", 0.0, 0.1667, 0.1124], ["C", 0.1667, 0.6667, 0.1265], ["C", 0.3333, 0.0, 0.1265], ["C", 0.1667, 0.1667, 0.1265], ["C", 0.3333, 0.5, 0.1265], ["C", 0.5, 0.8333, 0.1265], ["C", 0.5, 0.3333, 0.1265], ["C", 0.6667, 0.6667, 0.1265], ["C", 0.8333, 0.0, 0.1265], ["C", 0.6667, 0.1667, 0.1265], ["C", 0.8333, 0.5, 0.1265], ["C", 0.0, 0.8333, 0.1265], ["C", 0.0, 0.3333, 0.1265], ["Si", 0.1667, 0.6667, 0.1687], ["Si", 0.3333, 0.0, 0.1687], ["Si", 0.1667, 0.1667, 0.1687], ["Si", 0.3333, 0.5, 0.1687], ["Si", 0.5, 0.8333, 0.1687], ["Si", 0.5, 0.3333, 0.1687], ["Si", 0.6667, 0.6667, 0.1687], ["Si", 0.8333, 0.0, 0.1687], ["Si", 0.6667, 0.1667, 0.1687], ["Si", 0.8333, 0.5, 0.1687], ["Si", 0.0, 0.8333, 0.1687], ["Si", 0.0, 0.3333, 0.1687], ["C", 1.0, 0.5, 0.1826], ["C", 0.1667, 0.8333, 0.1826], ["C", 0.0, 0.0, 0.1826], ["C", 0.1667, 0.3333, 0.1826], ["C", 0.3333, 0.6667, 0.1826], ["C", 0.3333, 0.1667, 0.1826], ["C", 0.5, 0.5, 0.1826], ["C", 0.6667, 0.8333, 0.1826], ["C", 0.5, 1.0, 0.1826], ["C", 0.6667, 0.3333, 0.1826], ["C", 0.8333, 0.6667, 0.1826], ["C", 0.8333, 0.1667, 0.1826], ["Si", 1.0, 0.5, 0.2249], ["Si", 0.1667, 0.8333, 0.2249], ["Si", 0.0, 0.0, 0.2249], ["Si", 0.1667, 0.3333, 0.2249], ["Si", 0.3333, 0.6667, 0.2249], ["Si", 0.3333, 0.1667, 0.2249], ["Si", 0.5, 0.5, 0.2249], ["Si", 0.6667, 0.8333, 0.2249], ["Si", 0.5, 1.0, 0.2249], ["Si", 0.6667, 0.3333, 0.2249], ["Si", 0.8333, 0.6667, 0.2249], ["Si", 0.8333, 0.1667, 0.2249], ["C", 0.1667, 0.6667, 0.2389], ["C", 0.3333, 0.0, 0.2389], ["C", 0.1667, 0.1667, 0.2389], ["C", 0.3333, 0.5, 0.2389], ["C", 0.5, 0.8333, 0.2389], ["C", 0.5, 0.3333, 0.2389], ["C", 0.6667, 0.6667, 0.2389], ["C", 0.8333, 0.0, 0.2389], ["C", 0.6667, 0.1667, 0.2389], ["C", 0.8333, 0.5, 0.2389], ["C", 0.0, 0.8333, 0.2389], ["C", 0.0, 0.3333, 0.2389], ["H", 0.1667, 0.6667, 0.2628], ["H", 0.3333, 0.0, 0.2628], ["H", 0.1667, 0.1667, 0.2628], ["H", 0.3333, 0.5, 0.2628], ["H", 0.5, 0.8333, 0.2628], ["H", 0.5, 0.3333, 0.2628], ["H", 0.6667, 0.6667, 0.2628], ["H", 0.8333, 0.0, 0.2628], ["H", 0.6667, 0.1667, 0.2628], ["H", 0.8333, 0.5, 0.2628], ["H", 0.0, 0.8333, 0.2628], ["H", 0.0, 0.3333, 0.2628], ["Y", 0.4116, 0.829, 0.8067], ["O", 0.8327, 0.661, 0.6486], ["O", 0.9107, 0.4249, 0.7572], ["O", 0.1741, 0.8336, 0.6502], ["O", 0.7275, 0.6837, 0.7552], ["Y", 0.6579, 0.6235, 0.6803], ["O", 0.4729, 0.6669, 0.9107], ["O", 0.989, 0.4822, 0.9631], ["O", 0.653, 0.8723, 0.8012], ["O", 0.5017, 0.164, 0.8836], ["Y", 0.3085, 0.9731, 0.8687], ["O", 0.0934, 0.4917, 0.9114], ["O", 0.1809, 0.639, 0.7027], ["O", 0.1872, 0.415, 0.7647], ["Y", 0.2688, 0.9762, 0.7498], ["O", 0.3532, 0.653, 0.8441], ["O", 0.8864, 0.9634, 0.7629], ["O", 0.5687, 0.411, 0.7805], ["O", 0.7269, 0.3045, 0.8368], ["O", 0.6761, 0.6376, 0.8516], ["O", 0.7719, 0.8454, 0.7072], ["O", 0.0764, 0.9905, 0.7228], ["Y", 0.163, 0.1249, 0.933], ["O", 0.3159, 0.6549, 0.9637], ["O", 0.621, 0.9614, 0.9039], ["O", 0.8386, 0.1807, 0.9625], ["Y", 0.1363, 0.6076, 0.8659], ["Y", 0.684, 0.1297, 0.8688], ["Y", 0.0992, 0.2149, 0.8664], ["Y", 0.0319, 0.6655, 0.9331], ["O", 0.4562, 0.602, 0.7832], ["Y", 0.2951, 0.4791, 0.9316], ["O", 0.5116, 0.0241, 0.9626], ["Y", 0.4111, 0.4272, 0.7436], ["O", 0.8759, 0.6608, 0.712], ["O", 0.3541, 0.0045, 0.7993], ["Ti", 0.8506, 0.9859, 0.8055], ["O", 0.6564, 0.8058, 0.6483], ["Ti", 0.8951, 0.831, 0.7328], ["O", 0.274, 0.2833, 0.8306], ["Ti", 0.9338, 0.3262, 0.9304], ["O", 0.3409, 0.6813, 0.6486], ["O", 0.1668, 0.3096, 0.6488], ["Y", 0.8003, 0.9887, 0.9326], ["O", 0.3446, 0.1702, 0.9617], ["Y", 0.5728, 0.7735, 0.8704], ["O", 0.8513, 0.6679, 0.9621], ["Y", 0.2667, 0.4927, 0.6776], ["Y", 0.4119, 0.2265, 0.8055], ["O", 0.2813, 0.1891, 0.7656], ["O", 0.8643, 0.0152, 0.849], ["O", 0.677, 0.3517, 0.6479], ["O", 0.9287, 0.6272, 0.8857], ["Y", 0.7116, 0.4585, 0.8705], ["Y", 0.9242, 0.8278, 0.8652], ["Y", 0.5745, 0.7993, 0.7418], ["Y", 0.1691, 0.1172, 0.6786], ["O", 0.121, 0.7973, 0.8418], ["O", 0.0649, 0.7769, 0.7633], ["Ti", 0.0266, 0.7332, 0.8037], ["Y", 0.0768, 0.181, 0.7524], ["O", 0.1308, 0.6148, 0.8027], ["O", 0.256, 0.3047, 0.902], ["O", 0.0633, 0.391, 0.8446], ["O", 0.3495, 0.172, 0.6489], ["O", 0.4638, 0.6086, 0.712], ["O", 0.4995, 0.9433, 0.8491], ["O", 0.3673, 0.8101, 0.7567], ["Y", 0.751, 0.9942, 0.674], ["O", 0.9828, 0.9983, 0.6506], ["O", 0.4811, 0.4974, 0.6501], ["O", 0.5159, 0.0154, 0.6494], ["O", 0.6838, 0.357, 0.9659], ["O", 0.7864, 0.8164, 0.903], ["O", 0.1765, 0.8341, 0.9623], ["Y", 0.1472, 0.5939, 0.7507], ["O", 0.8343, 0.1787, 0.6481], ["Y", 0.5486, 0.2379, 0.9322], ["O", 0.6052, 0.4438, 0.9102], ["Y", 0.2614, 0.4679, 0.812], ["O", 0.9659, 0.1876, 0.91], ["O", 0.6467, 0.8224, 0.9628], ["Y", 0.5298, 0.2143, 0.6789], ["O", 0.9184, 0.844, 0.8129], ["O", 0.982, 0.9938, 0.9624], ["O", 0.578, 0.3987, 0.7126], ["Y", 0.6681, 0.641, 0.8019], ["Y", 0.0045, 0.646, 0.6741], ["O", 0.153, 0.3093, 0.963], ["Y", 0.7542, 0.4903, 0.7466], ["O", 0.783, 0.3021, 0.9078], ["Y", 0.9094, 0.3759, 0.8056], ["O", 0.0191, 0.4939, 0.6477], ["O", 0.8542, 0.5705, 0.8053], ["O", 0.3431, 0.0313, 0.7039], ["O", 0.9388, 0.1803, 0.7961], ["O", 0.2538, 0.7992, 0.9004], ["Y", 0.3686, 0.8527, 0.6821], ["O", 0.1242, 0.0135, 0.8857], ["Y", 0.4285, 0.8373, 0.9337], ["Y", 0.6605, 0.6331, 0.9352], ["O", 0.5795, 0.9457, 0.7071], ["O", 0.2136, 0.2985, 0.7108], ["O", 0.4752, 0.4934, 0.9634]]}, "definitions": "The barrier for holes is the channel's valence edge less the insulator's, and that for electrons is the insulator's conduction edge less the channel's. By our own rule, the glass's valence edge passes over one filled level for every 20 anions, which in oxides usually puts it 0.2 to 0.7 eV under the highest, and with nitrogen can put it further. Its conduction edge passes over up to as many empty levels that are spread over fewer than ten atoms.", "notes_on_the_results": {"caveats": ["Half or more of this design's stacks partly crystallised, so its mean barriers aren't those of a wholly amorphous insulator."]}, "run_times": ["r²SCAN and HSE06 on the channel's crystal (8 atoms): 8 s on 16 vCPUs (Intel Xeon).", "melt, quench and vibrations of the glass with PET-MAD, 6 runs (102 atoms): 833 to 969 s each on 4 vCPUs (Intel Xeon).", "r²SCAN relaxation of the glass in the DFT code, 6 runs (102 atoms): 126 to 508 s each on 16 vCPUs (AMD EPYC, Intel Xeon).", "levels of the glass in the DFT code, once with HSE06 and twice with dielectric-dependent PBE0, 6 runs (102 atoms): 222 to 388 s each on 16 vCPUs (AMD EPYC, Intel Xeon).", "melt and quench of the insulator on the channel with PET-MAD, 10 runs (272 atoms): 815 to 1,704 s each on 16 vCPUs (AMD EPYC, Intel Xeon).", "r²SCAN relaxation of the stack in the DFT code, 10 runs (368 atoms): 173 to 421 s each on 16 vCPUs (AMD EPYC, Intel Xeon)."]}